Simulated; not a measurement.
{"property": "the formation energy and dipole of a step, from a vicinal face", "crystal": "fcc Cu", "terrace": "(111)", "step": "the A step (close-packed, with a square microfacet)", "vicinal_face": "(223)", "PBEsol_sizes_ang": {"terraces' width": 10.2, "step's period": 2.52, "step's height": 2.06}, "series": ["The A step (close-packed, with a square microfacet) on Cu(111), by the terraces' width", "The A step (close-packed, with a square microfacet) between (111) terraces, on the (223) faces of fcc crystals, by the crystal"], "method": "Plane-wave PAW DFT in VASP 6.6.1, in r²SCAN+rVV10, PBEsol, RPBE and LDA, with the dataset Cu (made for PBE), a cutoff of 400 eV and 0.3 eV of first-order Methfessel–Paxton smearing, from which the energies are extrapolated to none. In rVV10, b is 11.95. PBEsol relaxed the atoms, keeping their symmetry, until no force passed 0.007 eV/Å, with rough real-space projectors and 32 k-points in the whole zone. Each method's energy is a single point on that structure, stretched to the method's own bulk lattice, on 156 k-points in PBEsol and as dense a mesh in the others. Each slab's energy includes a small correction for the truncation of its Ewald sum. The runs have no spin. There is no spin–orbit, zero-point or thermal term. No reconstruction was tried, though some real faces and edges have one.", "definitions": "A vicinal face is a regular staircase of terraces and steps, each one layer high. The step's energy is the face's energy less that of its terraces, for each period or length of step, so it includes the steps' interaction at this spacing. The terraces' part is read from a straight line through the energies of relaxed flat slabs of 4 to 13 layers, whose single points have 1936 k-points, at as many Cu atoms for the area projected on the terrace. That fit, and the mean that gives the terrace's work function, weight the thicker slabs more. The dipole is the fall in the work function from the flat terrace's, times the face's area for each period of step and the vacuum's permittivity, and is positive with its positive end outward. Each slab was cut from the bulk crystal with a centre of inversion, so that its two faces are alike, and no atom is held. Lengths are in Å, and atoms are listed from the outermost in. Neighbours are those within 3.03 Å as cut. An atom's move and the mean change in its distances to them are from the slab as cut. Its d centre is the mean energy of its filled d states, relative to the Fermi level.", "known_errors": "This method missed our check against 13 measured step energies, some of which are free energies at high temperature. r²SCAN+rVV10's median error was 17% (PBEsol 11%, LDA 14%, RPBE 41%), within our mark of 20%, but only 61% of clearly different pairs came in the right order, where we asked for 80%. Its eight values on Cu, Ag, Pt and Pb were all within 20%, and two on TiN(100) within 31%. On Nb(110) it was five times the measured value, whose surface probably held oxygen. Its dipoles were 28% under the measured one on Cu(111), and 76% under on Pt(111). In PBEsol tests, steps' energies on Cu(111), Cu(100), Ru(0001), Mo(110) and Ir(111) stayed within ±1.5% in slabs 16 to 24 Å thick. Al's were up to 17% higher at 18 Å than at 24 Å with a denser k-mesh and wider smearing, and their dipoles were up to 3.5 times as large, or of the other sign. From 24 to 36 Å, four of Al's then stayed within ±3%, though their dipoles still moved by 10 to 28%. One on Ir(110) varied by ±9% from 18 to 30 Å, one on Pb(100) by ±10% from 18 to 24 Å, and one on Pb(111) by ±13% from 18 to 36 Å. On wide terraces of Cu and Ag, a k-mesh 1.7 times as dense each way moved them by 1 to 3%. Relaxing in each method moved those on Cu, Ru, Mo and TiN(100) by at most 0.5%. None of 13 steps found a lower structure when shaken in a cell twice as long.", "step_energy_meV_per_period": {"r²SCAN+rVV10": 321, "PBEsol": 308, "RPBE": 236, "LDA": 338}, "step_energy_meV_per_ang": {"r²SCAN+rVV10": 127.2, "PBEsol": 122.1, "RPBE": 90.9, "LDA": 135.3}, "agreement": "The methods agree on its sign, and their range is 34% of their mean.", "changes_in_PBEsol's_energy_per_period_in_numerical_checks": {"a slab about 13 Å thick in place of 18": "-1 meV (0%)", "a k-mesh about 1.25 times as coarse each way": "-2 meV (1%)", "the two flat slabs of the nearest thicknesses in place of the line through all": "+0 meV (0%)"}, "vicinal_face's_surface_energy_J_per_m2": {"r²SCAN+rVV10": 1.982, "PBEsol": 1.769, "RPBE": 1.209, "LDA": 1.95}, "vicinal_face's_work_function_eV": {"r²SCAN+rVV10": 4.73, "PBEsol": 4.74, "RPBE": 4.41, "LDA": 5.0}, "step_dipole_debye_per_period": {"r²SCAN+rVV10": 0.135, "PBEsol": 0.126, "RPBE": 0.118, "LDA": 0.122}, "change_in_PBEsol's_dipole_on_the_thinner_slab": "-0.002 debye (2%)", "in_PBEsol": {"missing_neighbours_per_period_beyond_the_terraces'": 2.0, "estimate_from_the_terrace's_energy_and_square_roots_of_neighbour_counts_meV_per_period": 415, "fall_in_the_step's_energy_by_relaxation_meV_per_period": 46, "slab": {"face": "(223)", "atoms": {"Cu": 41}, "thickness_in_the_terrace's_layers": 8.8, "cell_ang": [[2.524, 0.0, 0.0], [0.0, 10.407, 0.0], [0.0, 0.0, 29.3]], "upper_face's_atoms_that_lack_neighbours": ["Cu at 0.00 1.15 23.18; 7 neighbours; moved by +0.00 -0.07 -0.13; bonds -1.8%; d centre -2.41 eV", "Cu at 1.26 9.47 22.80; 9 neighbours; moved by +0.00 -0.02 -0.07; bonds -0.9%; d centre -2.61 eV", "Cu at 0.00 7.36 22.39; 9 neighbours; moved by +0.00 +0.01 -0.06; bonds -0.7%; d centre -2.61 eV", "Cu at 1.26 5.24 21.99; 9 neighbours; moved by +0.00 +0.03 -0.02; bonds -0.6%; d centre -2.58 eV", "Cu at 0.00 3.10 21.63; 10 neighbours; moved by +0.00 +0.04 +0.05; bonds +0.2%; d centre -2.65 eV"]}}, "terrace's_surface_energy_J_per_m2": {"r²SCAN+rVV10": 1.822, "PBEsol": 1.613, "RPBE": 1.095, "LDA": 1.774}, "terrace's_work_function_eV": {"r²SCAN+rVV10": 4.92, "PBEsol": 4.92, "RPBE": 4.56, "LDA": 5.18}, "bulk_lattices_ang": {"r²SCAN+rVV10": {"a": 3.571}, "PBEsol": {"a": 3.57}, "RPBE": {"a": 3.677}, "LDA": {"a": 3.528}}, "run_times": ["r²SCAN+rVV10 fit of a bulk lattice, in VASP (1 atoms): 269 s on 16 vCPUs (AMD EPYC).", "PBEsol fit of a bulk lattice, in VASP (1 atoms): 50 s on 16 vCPUs (AMD EPYC).", "RPBE fit of a bulk lattice, in VASP (1 atoms): 55 s on 16 vCPUs (AMD EPYC).", "LDA fit of a bulk lattice, in VASP (1 atoms): 34 s on 16 vCPUs (AMD EPYC).", "PBEsol relaxation of a slab, in VASP (41 atoms): 406 s on 32 vCPUs (AMD EPYC).", "r²SCAN+rVV10 single point of a slab, in VASP (41 atoms): 1,960 s on 32 vCPUs (Intel Xeon).", "PBEsol relaxation of a slab, in VASP, 11 runs (4 to 29 atoms): 33 to 612 s each on 16 vCPUs (AMD EPYC, Intel Xeon).", "r²SCAN+rVV10 single point of a slab, in VASP, 10 runs (4 to 13 atoms): 182 to 1,030 s each on 16 vCPUs (AMD EPYC, Intel Xeon).", "PBEsol single point of a slab, in VASP, 2 runs (41 atoms): 630 to 994 s each on 32 vCPUs (AMD EPYC).", "PBEsol single point of a slab, in VASP, 11 runs (4 to 29 atoms): 43 to 1,230 s each on 16 vCPUs (AMD EPYC, Intel Xeon).", "RPBE single point of a slab, in VASP (41 atoms): 1,244 s on 32 vCPUs (AMD EPYC).", "RPBE single point of a slab, in VASP, 10 runs (4 to 13 atoms): 32 to 542 s each on 16 vCPUs (AMD EPYC, Intel Xeon).", "LDA single point of a slab, in VASP (41 atoms): 1,090 s on 32 vCPUs (AMD EPYC).", "LDA single point of a slab, in VASP, 10 runs (4 to 13 atoms): 43 to 362 s each on 16 vCPUs (AMD EPYC, Intel Xeon)."]}